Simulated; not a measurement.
{"fragment": "SiF3", "formula": "SiF3", "covered_by": "Si*, 20 in the cell, or 14.8 a nm²", "face": "Mo₃Si(110)", "about": "Part of a network of reactions for the thermal atomic layer deposition of Mo3Si on itself. The slab was cut from the crystal at rev-vdW-DF2's lattice (a = 4.891 Å), and is 6.7 Å thick, with its lowest 44% of atoms held and Si outermost. In rev-vdW-DF2 it had the lowest surface energy of 15 endings of 5 low-index faces that aren't polar, each in its smallest cell, at chemical potentials midway between those of the film's equilibria with its two neighbouring solids. In rev-vdW-DF2's tests of this slab with Cl, CO and an adatom, a finer k-mesh than the energies' moved an energy of adsorption by up to 0.008 eV (0.5%), a wider cell (where the site was the same) by 0.005 eV (0.3%), and more held layers by 0.05 eV (3.1%), where the percentages are of those energies' mean size.", "method": "Plane-wave PAW DFT in our DFT code. rev-vdW-DF2 made the structures and vibrations, from starts that learned potentials proposed, and r²SCAN+rVV10, optB88-vdW and RPBE are single points on those structures. optB88-vdW is close kin to rev-vdW-DF2, so their agreement shows little. RPBE has no dispersion, so it binds large fragments too weakly, to the slab and to each other. A star marks what is adsorbed. Energies are electronic, with no zero-point energy unless they say so. PET-MAD ran with D3 dispersion. The slab is Mo48Si24, with its lowest 32 atoms held, in a cell of 1.35 nm² by 25 Å, with a dipole correction. Its k-mesh is 2×2 shifted for structures and 3×3 shifted for energies, which are extrapolated from a Gaussian smearing of 0.2 eV. Each energy had a search for lower electronic states. rev-vdW-DF2's also tested for a magnet, and the other methods have spin only where it found one. In a bond or a structure the slab's atoms are marked (s) and the layer's (l), and z is from the slab's highest atom under the layer alone. Atoms count as bonded within 1.22 times the sum of their covalent radii plus 0.1 Å, and hollows of different stacking aren't told apart. Wavenumbers are with the slab held still, so by the reduced mass the stretch of a bond to one of its atoms is too low, by up to about half where that atom is much the lighter. The layer is held still too, so the stretch of a heavy atom's bond to one of its light atoms can be several times too low. The layer serves as the surface. Its atoms stay near their places in the lowest arrangement found in which all touch the slab, and none of the slab's moves by over about 1.8 Å. Each energy is taken against that layer alone. Whatever the equation names is added to the whole layer. Whether such a layer would form, or last at a process's temperature, isn't tested here.", "the_layer_alone_in_rev-vdW-DF2": {"copies_by_their_bonds": {"Si to 3 Mo and 2 Si": 8, "Si to 2 Mo and 1 Si": 4, "Si to 1 Mo and 1 Si": 4, "Si to 2 Mo and 2 Si": 2, "Si to 1 Mo": 2}, "contacts_of_bonding_length_between_copies": {"Si–Si": 27}}, "known_errors": ["Against 9 binding energies of H, O and small molecules on Ru, Rh and Ir, derived from measurements, the mean absolute error was 0.33 eV (29% of the mean size) in rev-vdW-DF2, 0.49 (43%) in r²SCAN+rVV10, 0.33 (29%) in optB88-vdW and 0.29 (25%) in RPBE. In rev-vdW-DF2, all of them were too strong. RPBE's error is mostly that of NH₃ and two alkanes, which it binds too weakly or not at all. In rev-vdW-DF2, 7 differences between them of over 0.2 eV (0.61 on average) were 25% off, and 100% had the right sign. So rev-vdW-DF2 missed our pass mark (0.2 eV and 25%, with differences under 50% off and 85% right in sign). Trends between faces are barely tested. No measured case had a halogen, a precursor or a large ligand, or was on Mo or a compound.", "That check is of clean faces. Among spectators only two values were checked, water's binding among O on Ru and CO's barrier to burning among O on Rh (with 0.44 of a layer, against the measured 0.5), and the mean absolute error was 0.18 eV (20% of the mean size) in rev-vdW-DF2, 0.33 (37%) in r²SCAN+rVV10, 0.18 (21%) in optB88-vdW and 0.27 (30%) in RPBE. These are too few for a pass.", "A lower arrangement may exist. A fragment that is no step's reactant has seldom had such a start.", "Of 161 random states and tops on covered faces, a search twice as long from another seed found one lower by over 0.1 eV for 29 (18%), by 1.12 eV at most, and only a higher one for 25. It found one for 1 of the 2 that had none.", "In 14 random cases with no spin in the narrower cells, VASP's r²SCAN+rVV10 gave the saddles' heights over their two ends within 0.008 eV of this program's on average (1.0% of their mean size), and 0.04 eV at worst."], "search": "The learned potential PET-MAD relaxed 112 starts, and then 64 changes to the lowest. Another learned potential relaxed the lowest again, with more starts. DFT relaxed 4 of the proposed structures.", "reaction": "3 HF(g) + SiH4(g) → SiF3* + 3.5 H2(g)", "its_energy_eV": {"covered": {"rev-vdW-DF2": -4.51, "r²SCAN+rVV10": -4.69, "optB88-vdW": -4.98, "RPBE": -3.79, "range": "1.19 eV, 26% of their mean size (0.47 eV without RPBE)", "signs": "agree"}, "clean": {"rev-vdW-DF2": -4.6, "r²SCAN+rVV10": -4.83, "optB88-vdW": -4.8, "RPBE": -3.78}}, "rise_from_the_clean_face_eV": {"rev-vdW-DF2": 0.09, "r²SCAN+rVV10": 0.13, "optB88-vdW": -0.18, "RPBE": -0.02, "range": "0.31 eV, 295% of their mean size (0.31 eV without RPBE)", "signs": "differ"}, "in_rev-vdW-DF2": {"bonded": "Si to 1 Si", "bonded_on_the_clean_face": "Si to 1 Mo", "bonds_to_the_slab_Å": {"Si2–Si(l)": [2.33]}, "own_bonds_Å": {"F1–Si2": 1.6, "Si2–F3": 1.6, "Si2–F4": 1.59}, "bader_charge_e": -0.29, "bader_charges_e": {"F1": -0.86, "Si2": 2.27, "F3": -0.85, "F4": -0.84}, "work_function_eV": {"the_layer_alone": 4.7, "with_it": 5.1}, "wavenumbers_cm-1": "19 28 41 144 149 160 292 298 433 790 896 902", "structure_Å": "F1 0.00 0.00 4.72; Si2 -1.52 -0.41 4.43; F3 -2.41 0.86 4.79; F4 -1.88 -1.54 5.49; Si(l) -1.92 -1.13 2.25"}, "doubts": ["Some of these results are doubtful; see the notes after them."], "notes_on_the_results": {"doubts": ["SiF3* moves an atom of the slab or the layer by 1.36 Å, so it doesn't simply lie on the face as that was cut."]}, "run_times": ["a search for a fragment's layers with the learned potential PET-MAD (104 atoms): 2,033 s on 16 vCPUs (AMD EPYC).", "anneals by molecular dynamics, and relaxations with a learned potential, and not DFT (92 atoms): 119 s on one shared H100.", "relaxations with a learned potential, and not DFT, 2 runs (92 to 96 atoms): 2 to 43 s each on one shared H100.", "rev-vdW-DF2 relaxation of a slab in our DFT code, 9 runs (92 to 96 atoms): 88 to 716 s each on 16 vCPUs (AMD EPYC, Intel Xeon).", "rev-vdW-DF2 single point on a slab in our DFT code, with a search for lower electronic states, 4 runs (92 to 96 atoms): 17 to 828 s each on 16 vCPUs (AMD EPYC, Intel Xeon).", "a search for a fragment's poses with the learned potential PET-MAD (96 atoms): 740 s on 16 vCPUs (Intel Xeon).", "r²SCAN+rVV10 single point on a slab in our DFT code, with a search for lower electronic states, 2 runs (92 to 96 atoms): 201 to 210 s each on 16 vCPUs (AMD EPYC, Intel Xeon).", "optB88-vdW single point on a slab in our DFT code, with a search for lower electronic states, 2 runs (92 to 96 atoms): 61 to 67 s each on 16 vCPUs (AMD EPYC).", "RPBE single point on a slab in our DFT code, with a search for lower electronic states, 2 runs (92 to 96 atoms): 49 to 129 s each on 16 vCPUs (AMD EPYC, Intel Xeon).", "rev-vdW-DF2 force constants of an adsorbate by finite differences in our DFT code (96 atoms): 848 s on 16 vCPUs (Intel Xeon)."]}